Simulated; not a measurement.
{"material": "amorphous AlLaO₃ on Ge", "family": "amorphous insulators on silicon, germanium and other cubic channels", "design": {"channel": "Ge", "host": "Al", "guest": "La", "share": 0.5, "nitrogen": 0}, "what": "one periodic stack of amorphous AlLaO₃ and Ge(001), with two interfaces", "formula": "Al26La26Ge88O94", "method": "A stack is periodic, with two abrupt interfaces on Ge(001), and has no native oxide, interlayer, hydrogen or fixed charge. The insulator has just enough extra anions to take the electrons of the faces' cut bonds. The insulator was melted and quenched between the faces by the learned potential PET-MAD, with every mass set to 25 u, under restraints that keep the channel whole, its back bonds free of anions, the anions apart and the film unpolarised. Then r²SCAN relaxed it for up to about eight steps at one k-point, with the channel's inner planes held, and lined up the two sides by the potentials at their atoms. The insulator's edges are medians over 6 cells of the glass alone, which PET-MAD quenched and r²SCAN relaxed. They are from PBE0 with 1/ε∞ of exact exchange, in one snapshot of PET-MAD's zero-point and 300 K vibrations. The channel's edges are HSE06's at r²SCAN's lattice, with the valence edge raised as spin–orbit coupling raises r²SCAN's. The code is our DFT code, but for the channel's lattice and spin–orbit shift and the glass's ε∞, which are VASP's.", "check_against_measurements": {"summary": "This method failed its check, against internal photoemission from one group on 12 channels and photoemission from seven groups on silicon. Between channels, a change in the insulator's conduction edge over the channel's valence edge was 0.68 eV off (root mean square), where 0.5 was allowed and predicting no change gives 0.70. A change of insulator was 0.69 eV off for electrons, against 0.64, and 0.87 for holes, against 0.92. Without silica, both were about twice as far off as predicting no change. Against internal photoemission, the conduction edges of insulators other than silica lay 0.5 eV too low on silicon, on average, and 0.5 eV too high on germanium. Barriers for holes were 0.7 eV too high on average, and Al₂O₃'s and HfO₂'s on silicon 0.9 to 2.3 eV too high. Nine of the alloy channels weren't compared, SiGe among them. The channel's gap, which the barrier for electrons subtracts, is unchecked, as are the density, the permittivity and the bonds.", "properties": {}}, "caveats": ["The potential feels no long-range field, and it sets where the ions near the interface end up, and so the interface's dipole. Melting eight pairs again in r²SCAN moved their mean barriers by up to 0.7 eV, and the standard errors leave that out.", "A stack has a gap if r²SCAN gives it over 0.3 eV at its one k-point. The others are averaged in, and the mean is unsound if they are the majority.", "By our own rule, a cell is partly crystallised if its cations' strongest Bragg peak is over half a perfect crystal's. Glassy ones have 0.15 to 0.4 of it, and some lie between.", "The hybrid's gaps of these glasses can miss those of real films by about 2 eV either way. Silica's is 9.9 eV against a measured 8.9 (Afanas'ev and Stesmans, 2000)."], "against_photoemission": "This very pair wasn't compared. In the check's Al₂O₃ on Ge, the insulator's conduction edge over the channel's valence edge is 0.58 eV above one group's measured value, and the barrier for holes is 0.48 eV above what follows from that group's gap of the insulator. In the check's Hf₂La₂O₇ on Ge, the insulator's conduction edge over the channel's valence edge is 0.71 eV above one group's measured value, and the barrier for holes is 0.65 eV below what follows from that group's gap of the insulator. This design may miss by another amount.", "this_stack": {"electron_barrier_ev": 3.373, "hole_barrier_ev": 2.159, "r2scan_gap_at_one_k_point_ev": 0.737}, "mean_of_all_stacks": {"electron_barrier_ev": 3.098, "hole_barrier_ev": 2.426, "percent_with_a_gap": 100.0}, "partly_crystallised": false, "strongest_bragg_peak_of_the_cations": 0.188, "mean_atom_of_the_channel_faces": {"bonds_to_insulator_anions": 2.0, "bonds_to_insulator_cations": 0.062, "bonds_along_the_face": 0.0, "share_with_under_four_bonds": 0.0}, "largest_force_left_ev_angstrom": 0.062, "quench_ps": 13.8, "structure_from_learned_potential": {"lattice_angstrom": [[11.361, 0.0, 0.0], [0.0, 11.361, 0.0], [0.0, 0.0, 33.338]], "sites_fractional": [["Ge", 0.0049, 0.0352, 0.4209], ["Ge", 0.2295, 0.2142, 0.4386], ["Ge", 0.9891, 0.4788, 0.432], ["Ge", 0.2702, 0.7708, 0.4237], ["Ge", 0.4928, 0.9783, 0.426], ["Ge", 0.7625, 0.2841, 0.431], ["Ge", 0.5184, 0.5158, 0.4233], ["Ge", 0.7356, 0.7347, 0.4262], ["Ge", 0.1334, 0.3687, 0.3907], ["Ge", 0.3691, 0.1209, 0.3888], ["Ge", 0.1211, 0.8825, 0.3859], ["Ge", 0.3758, 0.6273, 0.3813], ["Ge", 0.6295, 0.3772, 0.383], ["Ge", 0.8672, 0.1471, 0.3818], ["Ge", 0.6319, 0.8757, 0.3823], ["Ge", 0.8807, 0.6193, 0.3874], ["Ge", 0.0065, 0.2588, 0.3416], ["Ge", 0.2499, 0.0007, 0.3418], ["Ge", 1.0, 0.7496, 0.3436], ["Ge", 0.2479, 0.496, 0.3432], ["Ge", 0.4966, 0.2467, 0.344], ["Ge", 0.7534, 0.0055, 0.3414], ["Ge", 0.5036, 0.7525, 0.3401], ["Ge", 0.7539, 0.5039, 0.3413], ["Ge", 0.125, 0.125, 0.2982], ["Ge", 0.375, 0.375, 0.2982], ["Ge", 0.125, 0.625, 0.2982], ["Ge", 0.375, 0.875, 0.2982], ["Ge", 0.625, 0.125, 0.2982], ["Ge", 0.875, 0.375, 0.2982], ["Ge", 0.625, 0.625, 0.2982], ["Ge", 0.875, 0.875, 0.2982], ["Ge", 0.0, 0.0, 0.2556], ["Ge", 0.25, 0.25, 0.2556], ["Ge", 0.0, 0.5, 0.2556], ["Ge", 0.25, 0.75, 0.2556], ["Ge", 0.5, 0.0, 0.2556], ["Ge", 0.75, 0.25, 0.2556], ["Ge", 0.5, 0.5, 0.2556], ["Ge", 0.75, 0.75, 0.2556], ["Ge", 0.125, 0.375, 0.213], ["Ge", 0.375, 0.125, 0.213], ["Ge", 0.125, 0.875, 0.213], ["Ge", 0.375, 0.625, 0.213], ["Ge", 0.625, 0.375, 0.213], ["Ge", 0.875, 0.125, 0.213], ["Ge", 0.625, 0.875, 0.213], ["Ge", 0.875, 0.625, 0.213], ["Ge", 0.0, 0.25, 0.1704], ["Ge", 0.25, 0.0, 0.1704], ["Ge", 0.0, 0.75, 0.1704], ["Ge", 0.25, 0.5, 0.1704], ["Ge", 0.5, 0.25, 0.1704], ["Ge", 0.75, 0.0, 0.1704], ["Ge", 0.5, 0.75, 0.1704], ["Ge", 0.75, 0.5, 0.1704], ["Ge", 0.125, 0.125, 0.1278], ["Ge", 0.375, 0.375, 0.1278], ["Ge", 0.125, 0.625, 0.1278], ["Ge", 0.375, 0.875, 0.1278], ["Ge", 0.625, 0.125, 0.1278], ["Ge", 0.875, 0.375, 0.1278], ["Ge", 0.625, 0.625, 0.1278], ["Ge", 0.875, 0.875, 0.1278], ["Ge", 0.0026, 0.0018, 0.0834], ["Ge", 0.2548, 0.2465, 0.0825], ["Ge", 0.0038, 0.4963, 0.0856], ["Ge", 0.2547, 0.7471, 0.0859], ["Ge", 0.5062, 1.0, 0.0868], ["Ge", 0.7532, 0.2491, 0.0834], ["Ge", 0.5025, 0.4981, 0.0827], ["Ge", 0.7498, 0.7514, 0.0843], ["Ge", 0.1292, 0.3757, 0.0403], ["Ge", 0.3952, 0.125, 0.0426], ["Ge", 0.1414, 0.8824, 0.0445], ["Ge", 0.3816, 0.6304, 0.0411], ["Ge", 0.6258, 0.3688, 0.0393], ["Ge", 0.8842, 0.1297, 0.0385], ["Ge", 0.6363, 0.8898, 0.0427], ["Ge", 0.8858, 0.6306, 0.0446], ["Ge", 0.0007, 0.2633, 0.9913], ["Ge", 0.2881, 0.9846, 0.0025], ["Ge", 0.0233, 0.7509, 0.0044], ["Ge", 0.2325, 0.5261, 0.0016], ["Ge", 0.5244, 0.2266, 0.9934], ["Ge", 0.7479, 0.022, 0.9949], ["Ge", 0.4925, 0.7824, 0.0041], ["Ge", 0.782, 0.4798, 0.0057], ["La", 0.2959, 0.5274, 0.8296], ["O", 0.3335, 0.9573, 0.8861], ["O", 0.6174, 0.6442, 0.8919], ["O", 0.456, 0.1478, 0.5375], ["La", 0.5748, 0.9935, 0.8064], ["La", 0.3006, 0.8573, 0.7664], ["O", 0.2297, 0.7522, 0.8977], ["O", 0.5646, 0.235, 0.7918], ["Al", 0.1447, 0.5503, 0.6409], ["O", 0.4711, 0.979, 0.744], ["Al", 0.3645, 0.8694, 0.5553], ["O", 0.0847, 0.9775, 0.9053], ["Al", 0.6115, 0.6041, 0.9417], ["O", 0.9631, 0.1372, 0.7452], ["O", 0.1415, 0.7366, 0.7481], ["O", 0.5053, 0.516, 0.962], ["O", 0.7864, 0.3564, 0.792], ["O", 0.1922, 0.0119, 0.7303], ["O", 0.4331, 0.4678, 0.5855], ["O", 0.7685, 0.7889, 0.4753], ["Al", 0.1185, 0.1465, 0.7412], ["La", 0.7537, 0.7629, 0.8564], ["Al", 0.0995, 0.6794, 0.489], ["Al", 0.2134, 0.2483, 0.835], ["La", 0.1001, 0.9509, 0.5669], ["O", 0.3211, 0.8669, 0.683], ["O", 0.6372, 0.1243, 0.9731], ["O", 0.6391, 0.4546, 0.7126], ["O", 0.9476, 0.1361, 0.5729], ["O", 0.1049, 0.5298, 0.6918], ["O", 0.6909, 0.0465, 0.5451], ["O", 0.1165, 0.6289, 0.9879], ["O", 0.4566, 0.7042, 0.6273], ["O", 0.5977, 0.9109, 0.8695], ["O", 0.1074, 0.5851, 0.8452], ["La", 0.8533, 0.0151, 0.6219], ["O", 0.8725, 0.3627, 0.9774], ["O", 0.3497, 0.3117, 0.8205], ["Al", 0.7146, 0.2269, 0.7771], ["O", 0.6944, 0.2488, 0.4768], ["La", 0.846, 0.1371, 0.5158], ["O", 0.4029, 0.4779, 0.6752], ["O", 0.4289, 0.6865, 0.7501], ["O", 0.0689, 0.0285, 0.6342], ["O", 0.7244, 0.1874, 0.726], ["O", 0.128, 0.353, 0.8601], ["Al", 0.1938, 0.8894, 0.8763], ["O", 0.5781, 0.7444, 0.9622], ["O", 0.8321, 0.6414, 0.5699], ["O", 0.3803, 0.078, 0.8143], ["O", 0.8616, 0.9877, 0.6908], ["La", 0.9561, 0.0566, 0.8194], ["O", 0.7505, 0.1045, 0.8093], ["O", 0.4063, 0.4514, 0.8863], ["O", 0.5104, 0.8891, 0.5378], ["O", 0.9818, 0.7995, 0.9571], ["O", 0.2991, 0.8932, 0.6015], ["La", 0.5638, 0.3707, 0.8527], ["O", 0.1801, 0.4558, 0.779], ["O", 0.1029, 0.1247, 0.4502], ["La", 0.4621, 0.6965, 0.4913], ["O", 0.8532, 0.9645, 0.8758], ["Al", 0.9064, 0.8622, 0.4834], ["O", 0.9465, 0.4383, 0.9042], ["O", 0.4715, 0.4866, 0.4735], ["O", 0.4411, 0.2826, 0.9544], ["La", 0.5207, 0.6272, 0.6914], ["O", 0.9512, 0.5687, 0.7583], ["La", 0.7149, 0.8211, 0.5553], ["Al", 0.942, 0.9003, 0.9152], ["Al", 0.3822, 0.0932, 0.8679], ["O", 0.5452, 0.5364, 0.8073], ["O", 0.9023, 0.0011, 0.4595], ["Al", 0.3274, 0.7851, 0.638], ["O", 0.6372, 0.7738, 0.7922], ["O", 0.2412, 0.1623, 0.8803], ["O", 0.3999, 0.7382, 0.8283], ["Al", 0.3005, 0.1273, 0.5301], ["La", 0.8313, 0.671, 0.6484], ["O", 0.8433, 0.602, 0.8262], ["La", 0.7344, 0.5431, 0.7675], ["La", 0.0175, 0.7337, 0.8095], ["O", 0.2492, 0.698, 0.4708], ["O", 0.8218, 0.9842, 0.9502], ["O", 0.368, 0.7101, 0.5508], ["O", 0.2594, 0.4739, 0.9531], ["La", 0.1011, 0.8742, 0.6783], ["O", 0.7366, 0.8409, 0.6212], ["O", 0.7104, 0.3266, 0.9028], ["O", 0.8747, 0.872, 0.7935], ["La", 0.7786, 0.8579, 0.7353], ["Al", 0.4034, 0.4273, 0.9381], ["Al", 0.4591, 0.6206, 0.5831], ["O", 0.2075, 0.6915, 0.6422], ["O", 0.8841, 0.3713, 0.4501], ["La", 0.4466, 0.7886, 0.8969], ["Al", 0.5089, 0.684, 0.7953], ["Al", 0.158, 0.1063, 0.9225], ["O", 0.4603, 0.2682, 0.6429], ["O", 0.3861, 0.8779, 0.9791], ["Al", 0.8602, 0.1399, 0.7058], ["O", 0.3996, 0.8534, 0.4425], ["O", 0.2204, 0.4118, 0.6309], ["Al", 0.5513, 0.0347, 0.5221], ["Al", 0.0457, 0.634, 0.7239], ["O", 0.6166, 0.6364, 0.4409], ["O", 0.5602, 0.0229, 0.4699], ["O", 0.2901, 0.2226, 0.4867], ["O", 0.954, 0.7439, 0.7003], ["La", 0.7188, 0.1063, 0.8948], ["O", 0.0514, 0.5386, 0.4747], ["O", 0.0829, 0.7127, 0.5396], ["O", 0.7516, 0.5353, 0.9546], ["O", 0.7137, 0.6911, 0.7086], ["O", 0.9836, 0.8088, 0.6098], ["Al", 0.4137, 0.2101, 0.7864], ["O", 0.6974, 0.3955, 0.5537], ["O", 0.8599, 0.2065, 0.6575], ["O", 0.3641, 0.2238, 0.7381], ["O", 0.0211, 0.7862, 0.4629], ["O", 0.1497, 0.2304, 0.6968], ["O", 0.9009, 0.9144, 0.5331], ["O", 0.5223, 0.1547, 0.8743], ["O", 0.6955, 0.52, 0.6283], ["La", 0.9881, 0.4309, 0.8092], ["Al", 0.7131, 0.5341, 0.5753], ["O", 0.1462, 0.895, 0.8262], ["La", 0.086, 0.2307, 0.622], ["O", 0.2012, 0.1548, 0.5694], ["Al", 0.9892, 0.6771, 0.5785], ["La", 0.5355, 0.3449, 0.5249], ["Al", 0.3795, 0.3974, 0.63], ["O", 0.2276, 0.0756, 0.9666], ["La", 0.2537, 0.3973, 0.7176], ["La", 0.6546, 0.3327, 0.6645], ["La", 0.3767, 0.073, 0.6937], ["Al", 0.8121, 0.4117, 0.9267], ["O", 0.1362, 0.1889, 0.794], ["O", 0.9314, 0.2058, 0.8673], ["O", 0.0577, 0.2276, 0.9393], ["O", 0.5941, 0.6282, 0.5547], ["O", 0.2813, 0.969, 0.5255], ["O", 0.0149, 0.5632, 0.6131], ["Al", 0.0175, 0.3049, 0.893], ["O", 0.9583, 0.7684, 0.8833], ["La", 0.0759, 0.6266, 0.9124]]}, "structure_after_r2scan": {"lattice_angstrom": [[11.361, 0.0, 0.0], [0.0, 11.361, 0.0], [0.0, 0.0, 33.338]], "sites_fractional": [["Ge", 0.9991, 0.0305, 0.4193], ["Ge", 0.225, 0.2114, 0.4359], ["Ge", 0.9825, 0.4746, 0.429], ["Ge", 0.2626, 0.7685, 0.4221], ["Ge", 0.4854, 0.9727, 0.4253], ["Ge", 0.7563, 0.2804, 0.4281], ["Ge", 0.511, 0.5103, 0.4197], ["Ge", 0.7249, 0.7277, 0.4232], ["Ge", 0.1287, 0.3667, 0.3895], ["Ge", 0.3663, 0.117, 0.3879], ["Ge", 0.1148, 0.8794, 0.385], ["Ge", 0.3687, 0.6257, 0.3802], ["Ge", 0.6251, 0.3743, 0.3807], ["Ge", 0.8632, 0.1428, 0.3808], ["Ge", 0.6258, 0.8743, 0.3816], ["Ge", 0.8762, 0.6181, 0.3866], ["Ge", 0.0035, 0.255, 0.3408], ["Ge", 0.2466, 0.9974, 0.3411], ["Ge", 0.997, 0.7466, 0.3424], ["Ge", 0.2446, 0.493, 0.3417], ["Ge", 0.4934, 0.2432, 0.3426], ["Ge", 0.7504, 0.0021, 0.3404], ["Ge", 0.4999, 0.7497, 0.3394], ["Ge", 0.7519, 0.5023, 0.3402], ["Ge", 0.125, 0.125, 0.2982], ["Ge", 0.375, 0.375, 0.2982], ["Ge", 0.125, 0.625, 0.2982], ["Ge", 0.375, 0.875, 0.2982], ["Ge", 0.625, 0.125, 0.2982], ["Ge", 0.875, 0.375, 0.2982], ["Ge", 0.625, 0.625, 0.2982], ["Ge", 0.875, 0.875, 0.2982], ["Ge", 0.0, 0.0, 0.2556], ["Ge", 0.25, 0.25, 0.2556], ["Ge", 0.0, 0.5, 0.2556], ["Ge", 0.25, 0.75, 0.2556], ["Ge", 0.5, 0.0, 0.2556], ["Ge", 0.75, 0.25, 0.2556], ["Ge", 0.5, 0.5, 0.2556], ["Ge", 0.75, 0.75, 0.2556], ["Ge", 0.125, 0.375, 0.213], ["Ge", 0.375, 0.125, 0.213], ["Ge", 0.125, 0.875, 0.213], ["Ge", 0.375, 0.625, 0.213], ["Ge", 0.625, 0.375, 0.213], ["Ge", 0.875, 0.125, 0.213], ["Ge", 0.625, 0.875, 0.213], ["Ge", 0.875, 0.625, 0.213], ["Ge", 0.0, 0.25, 0.1704], ["Ge", 0.25, 0.0, 0.1704], ["Ge", 0.0, 0.75, 0.1704], ["Ge", 0.25, 0.5, 0.1704], ["Ge", 0.5, 0.25, 0.1704], ["Ge", 0.75, 0.0, 0.1704], ["Ge", 0.5, 0.75, 0.1704], ["Ge", 0.75, 0.5, 0.1704], ["Ge", 0.125, 0.125, 0.1278], ["Ge", 0.375, 0.375, 0.1278], ["Ge", 0.125, 0.625, 0.1278], ["Ge", 0.375, 0.875, 0.1278], ["Ge", 0.625, 0.125, 0.1278], ["Ge", 0.875, 0.375, 0.1278], ["Ge", 0.625, 0.625, 0.1278], ["Ge", 0.875, 0.875, 0.1278], ["Ge", 0.0008, 0.0023, 0.084], ["Ge", 0.2515, 0.2477, 0.0831], ["Ge", 0.0014, 0.4963, 0.0854], ["Ge", 0.2529, 0.7473, 0.0859], ["Ge", 0.5041, 0.0008, 0.087], ["Ge", 0.7514, 0.2508, 0.0837], ["Ge", 0.4995, 0.4993, 0.0832], ["Ge", 0.7481, 0.7509, 0.0849], ["Ge", 0.1234, 0.3732, 0.0396], ["Ge", 0.3869, 0.123, 0.0431], ["Ge", 0.1348, 0.8797, 0.0445], ["Ge", 0.3757, 0.6275, 0.0404], ["Ge", 0.6193, 0.3676, 0.0396], ["Ge", 0.8787, 0.1275, 0.039], ["Ge", 0.6298, 0.8849, 0.0428], ["Ge", 0.8806, 0.6286, 0.0443], ["Ge", 0.988, 0.2631, 0.9915], ["Ge", 0.2785, 0.9839, 0.0025], ["Ge", 0.0169, 0.7477, 0.0047], ["Ge", 0.2245, 0.5242, 0.0013], ["Ge", 0.5165, 0.2245, 0.9947], ["Ge", 0.7394, 0.0201, 0.9968], ["Ge", 0.4835, 0.7813, 0.004], ["Ge", 0.7729, 0.4792, 0.0061], ["La", 0.2764, 0.5116, 0.8279], ["O", 0.3136, 0.9528, 0.8873], ["O", 0.5995, 0.6348, 0.8918], ["O", 0.4333, 0.1324, 0.5367], ["La", 0.5561, 0.9856, 0.8046], ["La", 0.2788, 0.8559, 0.7677], ["O", 0.2093, 0.7475, 0.8993], ["O", 0.5422, 0.2256, 0.7905], ["Al", 0.1184, 0.5415, 0.6403], ["O", 0.4502, 0.9724, 0.7438], ["Al", 0.3359, 0.851, 0.5497], ["O", 0.066, 0.9726, 0.9067], ["Al", 0.595, 0.5979, 0.9417], ["O", 0.9379, 0.107, 0.7413], ["O", 0.118, 0.7315, 0.7472], ["O", 0.4902, 0.51, 0.9629], ["O", 0.7546, 0.3554, 0.795], ["O", 0.1732, 0.0, 0.7273], ["O", 0.407, 0.4478, 0.5834], ["O", 0.755, 0.7838, 0.4716], ["Al", 0.0921, 0.1297, 0.7393], ["La", 0.7364, 0.7578, 0.8565], ["Al", 0.0859, 0.6725, 0.4868], ["Al", 0.1863, 0.2336, 0.8327], ["La", 0.0762, 0.9452, 0.5655], ["O", 0.311, 0.8559, 0.6775], ["O", 0.6283, 0.1213, 0.9752], ["O", 0.6044, 0.4658, 0.7155], ["O", 0.9209, 0.1198, 0.5721], ["O", 0.0782, 0.5256, 0.6913], ["O", 0.6659, 0.0283, 0.5461], ["O", 0.111, 0.6281, 0.9877], ["O", 0.435, 0.6888, 0.6231], ["O", 0.5767, 0.9036, 0.8692], ["O", 0.0916, 0.5741, 0.8469], ["La", 0.8259, 0.999, 0.6215], ["O", 0.8596, 0.361, 0.9783], ["O", 0.3227, 0.2988, 0.8192], ["Al", 0.6912, 0.2275, 0.7746], ["O", 0.6869, 0.2401, 0.4725], ["La", 0.8195, 0.1204, 0.5158], ["O", 0.3973, 0.4621, 0.6718], ["O", 0.4012, 0.6828, 0.7511], ["O", 0.0467, 0.013, 0.634], ["O", 0.7095, 0.2165, 0.7223], ["O", 0.0959, 0.334, 0.8577], ["Al", 0.1745, 0.8842, 0.8776], ["O", 0.564, 0.7397, 0.9615], ["O", 0.809, 0.6242, 0.5669], ["O", 0.3593, 0.068, 0.8137], ["O", 0.7846, 0.9932, 0.6893], ["La", 0.9296, 0.0468, 0.8188], ["O", 0.7321, 0.0944, 0.8002], ["O", 0.3911, 0.4385, 0.8862], ["O", 0.4845, 0.8709, 0.5339], ["O", 0.965, 0.7954, 0.9588], ["O", 0.2703, 0.8734, 0.5958], ["La", 0.5487, 0.3616, 0.8514], ["O", 0.1553, 0.4453, 0.7778], ["O", 0.1005, 0.1201, 0.4459], ["La", 0.4493, 0.681, 0.4894], ["O", 0.8291, 0.9554, 0.8774], ["Al", 0.8939, 0.8534, 0.4805], ["O", 0.9262, 0.4285, 0.9041], ["O", 0.4624, 0.4738, 0.4688], ["O", 0.43, 0.2756, 0.956], ["La", 0.4898, 0.6343, 0.6913], ["O", 0.9233, 0.569, 0.7577], ["La", 0.6955, 0.804, 0.5518], ["Al", 0.9238, 0.8956, 0.9163], ["Al", 0.3626, 0.0864, 0.8672], ["O", 0.5129, 0.5282, 0.8076], ["O", 0.8993, 0.9949, 0.4581], ["Al", 0.3084, 0.7722, 0.6331], ["O", 0.6179, 0.757, 0.7918], ["O", 0.2206, 0.1548, 0.8795], ["O", 0.3793, 0.7381, 0.8287], ["Al", 0.2777, 0.1143, 0.5278], ["La", 0.8053, 0.6598, 0.6463], ["O", 0.8284, 0.5928, 0.8283], ["La", 0.7088, 0.5455, 0.7678], ["La", 0.004, 0.7263, 0.8103], ["O", 0.2356, 0.6964, 0.4685], ["O", 0.8099, 0.9809, 0.952], ["O", 0.3456, 0.6899, 0.5467], ["O", 0.2479, 0.4672, 0.9534], ["La", 0.0921, 0.8579, 0.6753], ["O", 0.7106, 0.8234, 0.617], ["O", 0.6878, 0.3213, 0.9052], ["O", 0.8559, 0.8596, 0.7966], ["La", 0.7659, 0.8477, 0.7351], ["Al", 0.3912, 0.4192, 0.938], ["Al", 0.4354, 0.6011, 0.5801], ["O", 0.1895, 0.6786, 0.6407], ["O", 0.8761, 0.3693, 0.4458], ["La", 0.4285, 0.7822, 0.8961], ["Al", 0.4834, 0.6771, 0.7958], ["Al", 0.1423, 0.1006, 0.9227], ["O", 0.4152, 0.2456, 0.6439], ["O", 0.3773, 0.8777, 0.9798], ["Al", 0.8322, 0.1374, 0.7035], ["O", 0.3931, 0.8471, 0.4403], ["O", 0.1944, 0.4032, 0.6324], ["Al", 0.5279, 0.0184, 0.5222], ["Al", 0.0198, 0.6305, 0.7234], ["O", 0.6081, 0.6288, 0.4379], ["O", 0.5492, 0.0168, 0.4699], ["O", 0.2815, 0.2164, 0.4847], ["O", 0.9317, 0.7413, 0.6981], ["La", 0.6967, 0.0985, 0.8972], ["O", 0.0465, 0.5294, 0.472], ["O", 0.0595, 0.7026, 0.5369], ["O", 0.7365, 0.5319, 0.9554], ["O", 0.6863, 0.6903, 0.7056], ["O", 0.9564, 0.7974, 0.607], ["Al", 0.3913, 0.2001, 0.7852], ["O", 0.6724, 0.3789, 0.5505], ["O", 0.8659, 0.1924, 0.6555], ["O", 0.3452, 0.2188, 0.7367], ["O", 0.005, 0.7739, 0.4587], ["O", 0.1249, 0.2213, 0.6974], ["O", 0.8791, 0.902, 0.5299], ["O", 0.5029, 0.1482, 0.8736], ["O", 0.6715, 0.5054, 0.6258], ["La", 0.9595, 0.4296, 0.8104], ["Al", 0.6907, 0.5164, 0.573], ["O", 0.1267, 0.889, 0.8275], ["La", 0.0545, 0.2179, 0.6236], ["O", 0.1735, 0.1407, 0.5653], ["Al", 0.966, 0.6661, 0.5761], ["La", 0.509, 0.3315, 0.5229], ["Al", 0.3503, 0.3819, 0.6286], ["O", 0.2141, 0.0737, 0.967], ["La", 0.2288, 0.3873, 0.7159], ["La", 0.6016, 0.3399, 0.6686], ["La", 0.3556, 0.0677, 0.691], ["Al", 0.7923, 0.4065, 0.9271], ["O", 0.1093, 0.1701, 0.7923], ["O", 0.8961, 0.1921, 0.8701], ["O", 0.0389, 0.2216, 0.94], ["O", 0.57, 0.607, 0.5512], ["O", 0.2573, 0.9568, 0.5211], ["O", 0.9921, 0.5538, 0.6113], ["Al", 0.9893, 0.2916, 0.8924], ["O", 0.9409, 0.7632, 0.8849], ["La", 0.0574, 0.6198, 0.9127]]}, "definitions": "The barrier for holes is the channel's valence edge less the insulator's, and that for electrons is the insulator's conduction edge less the channel's. By our own rule, the glass's valence edge passes over one filled level for every 20 anions, which in oxides usually puts it 0.2 to 0.7 eV under the highest, and with nitrogen can put it further. Its conduction edge passes over up to as many empty levels that are spread over fewer than ten atoms.", "run_times": ["r²SCAN and HSE06 on the channel's crystal in our DFT code (8 atoms): 44 s on 16 vCPUs (Intel Xeon).", "melt, quench and vibrations of the glass with PET-MAD, 6 runs (105 atoms): 854 to 948 s each on 4 vCPUs (Intel Xeon).", "r²SCAN relaxation of the glass in our DFT code, 6 runs (105 atoms): 147 to 746 s each on 16 vCPUs (AMD EPYC, Intel Xeon).", "levels of the glass in our DFT code, once with HSE06 and twice with dielectric-dependent PBE0, 6 runs (105 atoms): 318 to 396 s each on 16 vCPUs (AMD EPYC, Intel Xeon).", "melt and quench of the insulator on the channel with PET-MAD, 10 runs (234 atoms): 1,223 to 1,320 s each on 16 vCPUs (AMD EPYC).", "r²SCAN relaxation of the stack in our DFT code, 10 runs (234 atoms): 222 to 521 s each on 16 vCPUs (AMD EPYC, Intel Xeon)."]}